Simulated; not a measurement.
{"formula": "FrAmBr6", "space_group": "R-3m", "property": "relaxed structure and formation energy", "method": {"name": "r²SCAN+rVV10", "program": "dft", "known_error": "On compounds of Pa to Cm in our tests, with or without rVV10, it missed over 50 measured formation enthalpies by 0.07 to 0.08 eV per atom and 147 volumes by 2.2% on average."}, "notes": ["DFT took every step of the relaxation. No distortion of lower symmetry was looked for, except any that an order of spins or orbitals brings, so the crystal may be unstable against one.", "The values with spin–orbit coupling rest on a further run, with no atom moved and the spins started along c. All the others leave it out. With Pa to Cm we haven't tested the coupling's effect on the formation energy against measurement, and it can differ much between functionals and between programs.", "The hull is built from a list of measured and predicted phases of these elements, in the same method. Most of those were relaxed by a learned potential and then loosely by DFT, which in a few left the potential's cell as it was.", "The density takes Am's mass number as 243.", "Our list of phases has no other structure of this formula, so none was compared.", "Nearly all the compounds of Am and Fr from which the hull is built are copies of like elements' compounds, so a missing competing phase is likelier than usual.", "A partly filled 5f shell has several states in r²SCAN, and a calculation can end in one that is up to 0.1 eV per atom above the lowest, with another gap and another ranking of the magnetic orders. In our tests against measurement, r²SCAN bound trivalent americium too weakly, by about 0.8 eV for each Am atom, and tetravalent by 0.4. So it can make americium divalent where it really isn't.", "The moments on americium are the spins alone, without the orbital moment. In trivalent americium, the usual kind, the orbital moment cancels the spin, so americium may really have no moment.", "Francium and americium have no stable isotopes, so this crystal is radioactive.", "Its gap is called direct or indirect in the zone of the magnetic cell, which is twice as large as the crystal's primitive cell and folds its bands. r²SCAN puts the filled 5f levels of americium too high and the empty ones too low, so the real gap may be much wider than r²SCAN's, as it was by 1.5 to 2 eV in our tests of three dioxides.", "Its two gaps alone don't show whether spin–orbit coupling has inverted the bands.", "r²SCAN+rVV10 can choose the wrong magnetic order, or give one to a crystal that really has none."], "caution": "Some of these results are doubtful; see the notes after them.", "structure": {"cell": {"a": 10.439, "c": 9.413}, "sites": [["Fr", "3a", 0, 0, 0], ["Am", "3b", 0, 0, 0.5], ["Br", "18h", 0.1215, 0.8785, 0.6664]], "relaxed_in": "r²SCAN+rVV10", "before_relaxation": {"source": "a guess, made by putting other elements into another crystal's structure, with its cell estimated from like compounds, by learned potentials and a fit to DFT's volumes", "left_out_as_compressed": true, "compared_with": "the relaxed cell, which is over 3% larger"}}, "values": {"formation_energy_eV_per_atom": -1.335, "energy_above_hull_meV_per_atom": 134, "band_gap_eV": 0.12, "gap_is_direct": false, "least_direct_gap_eV": 0.28, "density_g_per_cm3": 5.3, "volume_Å3_per_atom": 37.01, "magnetic_order": "antiferromagnetic", "kind_of_order_is_decided_in_this_method": true, "net_moment_μB_per_formula_unit": 0.0, "formation_energy_with_spin_orbit_eV_per_atom": -1.385, "band_gap_with_spin_orbit_eV": 0.2, "dimensions_of_bonding": 3, "is_polar": false, "nearest_neighbours_Å": {"Am–Br": 2.7, "Fr–Br": 3.83}, "neighbours": {"Fr": "12 Br at 3.83 Å", "Am": "6 Br at 2.70 Å [AmBr₆ octahedron]", "Br": "1 Am at 2.70 Å and 2 Fr at 3.83 Å"}, "lowest_mixture_of_other_formulas": [{"formula": "FrAm2Br7", "space_group": "Pnma", "share_of_atoms": 0.625, "formation_energy_eV_per_atom": -1.918, "structure_is_by_analogy": true}, {"formula": "FrBr4", "space_group": "P2_1/c", "share_of_atoms": 0.312, "formation_energy_eV_per_atom": -0.864, "structure_is_by_analogy": true}, {"formula": "Br2", "share_of_atoms": 0.062}], "energy_above_that_mixture_meV_per_atom": 134}, "notes_on_the_results": {"notes": ["The formation energy is relative to bcc Fr (a calculated form, as the solid has never been made), double hcp Am (antiferromagnetic in r²SCAN+rVV10, unlike the real metal) and solid Br₂.", "The relaxed crystal is itself among the listed phases, one built by analogy with a form of CsNpBr₆.", "In its magnetic order, a distortion strains the crystal by up to 0.8% and shifts atoms by up to 0.04 Å, which is averaged out in the structure that is given."]}, "run_times": {"relaxation_and_ground_state": ["r²SCAN+rVV10 single point, 7 runs (8 atoms, spin-polarised): from 50 s (80 k-points, light settings) to 77 s (128 k-points, light settings) on 4 vCPUs (Intel Xeon), summing to 7.2 min.", "r²SCAN+rVV10 single point, 4 runs (16 atoms, spin-polarised, light settings): from 19 s (40 k-points) to 66 s (64 k-points) on 16 vCPUs (Intel Xeon), summing to 2.6 min.", "r²SCAN+rVV10 relaxation, 7 runs (spin-polarised): from 63 s (8 atoms, 144 k-points, 4 steps) to 6.9 min (16 atoms, 72 k-points, 7 steps) on 16 vCPUs, summing to 21 min.", "r²SCAN+rVV10 single point with band energies, 4 runs (16 atoms, spin-polarised): from 64 s (20 k-points, bands at 14 k-points) to 2.0 min (72 k-points, bands at 88 k-points) on 16 vCPUs (Intel Xeon), summing to 5.5 min.", "r²SCAN+rVV10+SOC single point with band energies, 2 runs (16 atoms, 20 k-points): 5.1 min (bands at 14 k-points) and 37 min (with a search for the band edges over many further k-points) on 16 vCPUs (Intel Xeon).", "Together these used 20 vCPU-hours."]}}